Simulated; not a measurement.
{"formula": "Zr2TiTe6", "space_group": "C2/m", "property": "surface energy and work function", "of": {"face": "(1 0 -1)", "terminations": ["Te, with Zr at 1.09 Å beneath it as cut", "Te, with Ti at 1.06 Å beneath it as cut"]}, "method": {"name": "r²SCAN+rVV10 on a slab", "program": "dft", "known_error": "In our r²SCAN tests, work functions were 0.2 eV too low on average and up to 0.7 (37 faces of 16 crystals), and five elements' mean surface energies within 21% of measurement; compounds' are untested."}, "notes": ["The surface stress is rough: in our test on one face of a metal, it went from 0.8 to 1.9 N/m with the mesh and the thickness.", "Layers, chains or molecules can stay where the learned potential left them, with forces under the limit, so the outer atoms' moves are unsure.", "The cut isn't flat, but goes round some atoms.", "The cut breaks 1.7 Ti–Te (2.80 Å) and 1.7 Zr–Te (2.88 Å) bonds per nm², for the two new faces together.", "The slab's two sides differ, so its energy and stress are their means, and any pair of numbers is in the order of the terminations.", "The slab is bare and stoichiometric. A learned potential (PET-OMat) chose its cut and starting positions, from which r²SCAN+rVV10 relaxed it, with its middle held. A reconstruction may have been missed, and no other thickness was tried.", "The values leave out spin–orbit coupling."], "values": {"mean_surface_energy_J_per_m2": 0.37, "work_function_eV": [5.09, 5.15], "mean_tensile_surface_stress_averaged_over_directions_N_per_m": 0.1, "outer_atoms_move_out_from_slab_middle_A": [{"Te": -0.05}, {"Te": -0.12}]}, "structure": {"cell": {"a": 15.026, "b": 3.92, "c": 9.538, "beta": 107.63}, "sites": [["Zr", "4i", 0.3342, 0, 0.6692], ["Ti", "2a", 0, 0, 0], ["Te", "4i", 0.0203, 0, 0.3015], ["Te", "4i", 0.3116, 0, 0.3554], ["Te", "4i", 0.3638, 0, 0.9816]], "relaxed_in": "r²SCAN+rVV10", "starting_structure": "a calculated one from the Alexandria database", "slab": {"atoms": 27, "thickness_A": 13.5, "surface_cell": {"a": 3.92, "b": 15.16, "gamma": 90.0}}}, "ground_state": {"method": "r²SCAN+rVV10", "program": "dft", "energy_above_hull_meV_per_atom": 12, "magnetic_order": "none"}, "notes_on_the_results": {"notes": ["Another cut of this face gives 0.4 J/m²."]}, "run_times": {"this_property": ["The learned potential PET-OMat, first guess at the structure, which DFT may not use (9 atoms): 8 s on 4 vCPUs (AMD EPYC).", "The learned potential PET-OMat, screening and relaxations of candidate slabs, 3 runs (at most 112 atoms): from 90 s (1 face) to 4.2 min (15 faces) on 16 vCPUs (AMD EPYC), summing to 7.7 min.", "r²SCAN+rVV10 relaxation in a fixed cell, 5 runs (cell with vacuum): from 26 s (18 atoms, 40 k-points, 4 steps) to 2.6 min (27 atoms, 20 k-points, 6 steps) on 16 vCPUs, summing to 9.0 min.", "r²SCAN+rVV10 single point, 8 runs: from 36 s (27 atoms, 56 k-points, cell with vacuum) to 2.0 min (27 atoms, 42 k-points, cell with vacuum) on 16 vCPUs, summing to 7.7 min.", "Together these used 6.5 vCPU-hours.", "These runs were for 5 cuts of its faces together."]}}